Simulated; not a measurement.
{"formula": "Ca10Al3Ti4Ta3Si10O50", "space_group": "P-1", "property": "refractive index and optical absorption", "method": {"name": "r²SCAN by independent particles, moved to HSE06's gap, without excitons, local fields, phonons or spin–orbit coupling", "program": "dft", "known_error": "In our tests on 54 crystals with direct gaps over 1.2 eV, it missed the refractive index measured below the gap by 3% on average, while Abbe numbers were about a quarter too high, and absorption near the edge was often only half the measured."}, "notes": ["The onsets share the error of HSE06's gap. In our tests on 35 oxides of early transition metals to which it gave over 4 eV, HSE06's gap was always wider than the measured one, mostly an edge of absorption, by 1.0 eV on average.", "Coordinates of k are in the reciprocal axes of the conventional cell.", "The remaining notes are on the crystal's structure and ground state.", "In a wide-gap oxide of Ti, V, Nb, Ta, Mo or W, the gap in r²SCAN is typically 0 to 15% below the measured edge of absorption, by our tests."], "structure": {"cell": {"a": 5.409, "b": 7.037, "c": 24.905, "alpha": 84.65, "beta": 86.01, "gamma": 76.53}, "sites": [["Ca", "2i", 0.058, 0.9152, 0.1326], ["Ca", "2i", 0.1425, 0.4835, 0.266], ["Ca", "2i", 0.2638, 0.2863, 0.5348], ["Ca", "2i", 0.3363, 0.9059, 0.667], ["Ca", "2i", 0.457, 0.7134, 0.9324], ["Al", "1a", 0, 0, 0], ["Al", "2i", 0.3977, 0.8005, 0.7995], ["Ti", "2i", 0.1988, 0.9034, 0.3991], ["Ti", "2i", 0.2006, 0.401, 0.401], ["Ta", "1c", 0, 0.5, 0], ["Ta", "2i", 0.4009, 0.2988, 0.8005], ["Si", "2i", 0.0508, 0.3781, 0.1376], ["Si", "2i", 0.1523, 0.0199, 0.2634], ["Si", "2i", 0.2451, 0.788, 0.5357], ["Si", "2i", 0.353, 0.4145, 0.663], ["Si", "2i", 0.4495, 0.1774, 0.9378], ["O", "2i", 0.0316, 0.6565, 0.5364], ["O", "2i", 0.0402, 0.4384, 0.8234], ["O", "2i", 0.0839, 0.5656, 0.6486], ["O", "2i", 0.1003, 0.7423, 0.9872], ["O", "2i", 0.0992, 0.9213, 0.3241], ["O", "2i", 0.1057, 0.4758, 0.0765], ["O", "2i", 0.1016, 0.664, 0.4135], ["O", "2i", 0.117, 0.833, 0.7516], ["O", "2i", 0.158, 0.9615, 0.5772], ["O", "2i", 0.1715, 0.7432, 0.862], ["O", "2i", 0.2268, 0.0568, 0.9378], ["O", "2i", 0.2423, 0.8387, 0.2232], ["O", "2i", 0.2815, 0.9696, 0.0478], ["O", "2i", 0.2926, 0.3203, 0.7239], ["O", "2i", 0.3014, 0.1376, 0.3862], ["O", "2i", 0.3009, 0.8853, 0.4754], ["O", "2i", 0.2991, 0.0573, 0.8132], ["O", "2i", 0.3201, 0.2321, 0.1522], ["O", "2i", 0.3591, 0.3607, 0.9768], ["O", "2i", 0.3744, 0.1423, 0.2622], ["O", "2i", 0.4318, 0.4568, 0.3367], ["O", "2i", 0.4406, 0.2371, 0.6232], ["O", "2i", 0.4841, 0.3626, 0.4498], ["O", "2i", 0.4946, 0.724, 0.1232], ["O", "2i", 0.4971, 0.5425, 0.787]], "relaxed_in": "r²SCAN", "starting_structure": "a calculated one from the Materials Project"}, "values": {"refractive_index_at_long_wavelengths": 1.85, "electronic_permittivity": 3.43, "refractive_index_at_589_nm": 1.88, "refractive_index_at_589_nm_by_polarisation": {"at 41° from a": 1.84, "at 42° from c": 1.86, "at 7° from b": 1.96}, "birefringence_at_long_wavelengths": 0.106, "birefringence_at_589_nm": 0.12, "abbe_number": 36, "onset_of_direct_absorption_at_1_per_μm_eV": 4.86, "onset_above_band_gap_eV": 0.23, "onset_of_direct_absorption_at_10_per_μm_eV": 5.14, "direct_absorption_at_589_nm_per_μm": 0, "efficiency_of_an_ideal_solar_cell_0.5_μm_thick_by_direct_absorption_percent": 0.0}, "ground_state": {"method": "r²SCAN", "program": "dft", "energy_above_hull_meV_per_atom": 3, "magnetic_order": "none"}, "notes_on_the_results": {"notes": ["Every transition is moved up by 1.23 eV, which makes the least direct gap 4.76 eV, as in HSE06. The band gap in HSE06 is 4.62 eV, and without phonons nothing is absorbed between the two. The calculated cell is nearly 5 copies of a smaller one, whose bands it folds together, so the least direct gap here may be an indirect gap of that smaller cell.", "The transition across r²SCAN's least direct gap, at a point near k = (0.1, 0.07, 0.33) in this cell's folded zone, is weak: its Kane energy 2|p|²/m is 0.01 eV, as a mean over polarisations. That is summed over the 2 transitions within about 0.03 eV of the lowest. The first transition at that point whose mean Kane energy is 1 eV or more lies 0.75 eV higher.", "Some polarisation reaches 1 per μm at 4.81 eV, and at 5.01 eV all of them do, a spread of 0.19 eV. The first polarisation lies along b and the last at 41° from a, 89° apart.", "Up to 12 eV, the mean ε₂, smoothed by 0.1 eV, has peaks of 2.3 at 5.7 eV, 3.1 at 7.0 eV and 3.8 at 10.8 eV."]}, "run_times": {"this_property": ["HSE06 single point with band energies (80 atoms, 9 k-points, bands at 9 k-points): 58 s on 32 vCPUs (AMD EPYC).", "r²SCAN single point with independent-particle optics (80 atoms, 20 k-points, 563 bands, k·p interpolation between the k-points): 5.3 min on 16 vCPUs (Intel Xeon).", "r²SCAN single point with independent-particle optics (80 atoms, 20 k-points, 1 k-point for the optics, 211 empty bands): 96 s on 16 vCPUs (Intel Xeon).", "Together these used 2.4 vCPU-hours."]}}